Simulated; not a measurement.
{"formula": "Mn3Cr9S16", "space_group": "R3m", "property": "relaxed structure and formation energy", "method": {"name": "r²SCAN", "program": "dft", "known_error": "On magnetic metals in our tests, it missed measured formation enthalpies by 0.08 eV per atom and volumes by 2% on average. Its competing phases and elements may have used any of our builds. Put on one zero, their energies agreed within 0.13 meV per atom in nine of ten, but about one magnetic run in fifty ended in another state."}, "notes": ["A learned potential took the relaxation's first steps, and DFT finished it. No distortion of lower symmetry was looked for, except any that an order of spins or orbitals brings, so the crystal may be unstable against one.", "The hull is built from a list of measured and predicted phases of these elements, in the same method. Most of those were relaxed by a learned potential and then loosely by DFT, which in a few left the potential's cell as it was.", "In our tests the cohesive energies of 22 transition metals missed by 0.4 eV per atom on average, and a compound carries its elements' errors in proportion.", "The states at the Fermi level are averaged over about 0.1 eV.", "A label such as Mn1 counts that element's sites, in the structure's order.", "Our list of phases has no other structure of this formula, so none was compared.", "Without a U, r²SCAN can turn an insulating sulfide or selenide with moments into a metal, as r²SCAN did GaV₄S₈ in our tests, though most such metals had no gap in HSE06 either.", "r²SCAN can give a metal moments that are too large, or that the real one lacks, and can choose the wrong order."], "caution": "Some of these results are doubtful; see the notes after them.", "structure": {"cell": {"a": 7.168, "c": 34.781}, "sites": [["Mn", "3a", 0, 0, 0], ["Mn", "3a", 0, 0, 0.1244], ["Mn", "3a", 0, 0, 0.4998], ["Cr", "3a", 0, 0, 0.3116], ["Cr", "3a", 0, 0, 0.6245], ["Cr", "3a", 0, 0, 0.8125], ["Cr", "9b", 0.1664, 0.8336, 0.3949], ["Cr", "9b", 0.1663, 0.8337, 0.8958], ["S", "3a", 0, 0, 0.1929], ["S", "3a", 0, 0, 0.4312], ["S", "3a", 0, 0, 0.6916], ["S", "3a", 0, 0, 0.932], ["S", "9b", 0.1515, 0.8485, 0.7684], ["S", "9b", 0.1527, 0.8473, 0.2691], ["S", "9b", 0.1812, 0.8188, 0.022], ["S", "9b", 0.1815, 0.8185, 0.5225]], "relaxed_in": "r²SCAN", "before_relaxation": {"source": "a guess, made by putting other elements into another crystal's structure, and relaxing or resizing it with learned potentials", "space_group": "R3m", "cell": {"a": 7.151, "c": 34.941}, "sites": [["Mn", "3a", 0, 0, 0], ["Mn", "3a", 0, 0, 0.125], ["Mn", "3a", 0, 0, 0.5001], ["Cr", "3a", 0, 0, 0.3123], ["Cr", "3a", 0, 0, 0.6248], ["Cr", "3a", 0, 0, 0.8125], ["Cr", "9b", 0.167, 0.833, 0.3955], ["Cr", "9b", 0.1668, 0.8332, 0.8961], ["S", "3a", 0, 0, 0.1931], ["S", "3a", 0, 0, 0.432], ["S", "3a", 0, 0, 0.6924], ["S", "3a", 0, 0, 0.932], ["S", "9b", 0.1521, 0.8479, 0.7689], ["S", "9b", 0.1533, 0.8467, 0.2692], ["S", "9b", 0.1812, 0.8188, 0.0226], ["S", "9b", 0.1813, 0.8187, 0.5226]]}}, "values": {"formation_energy_eV_per_atom": -1.073, "energy_above_hull_meV_per_atom": 13, "cohesive_energy_eV_per_atom": 4.23, "band_gap_eV": 0.0, "states_at_fermi_level_per_eV_per_atom": 0.14, "unenhanced_sommerfeld_coefficient_mJ_per_K2_per_mol_of_atoms": 0.32, "density_g_per_cm3": 3.69, "volume_Å3_per_atom": 18.43, "magnetic_order": "ferrimagnetic", "kind_of_order_is_decided_in_this_method": false, "net_moment_μB_per_formula_unit": 33.0, "dimensions_of_bonding": 3, "is_polar": true, "nearest_neighbours_Å": {"Cr–S": 2.33, "Mn–S": 2.36}, "neighbours": {"Mn1, Mn2 and Mn3": "4 S at 2.36 to 2.39 Å [MnS₄ tetrahedron]", "Cr1, Cr3, Cr4 and Cr5": "6 S at 2.40 to 2.43 Å [CrS₆ octahedron, angles 84 to 96°]", "Cr2": "4 S (1 at 2.33 and 3 at 2.37 Å) [CrS₄ tetrahedron]", "S1, S2, S4, S5, S7 and S8": "1 Mn at 2.36 to 2.39 Å and 3 Cr at 2.41 to 2.43 Å", "S3 and S6": "4 Cr at 2.33 to 2.43 Å"}, "shortest_distances_of_other_pairs_Å": {"Cr–Cr": 3.54}, "lowest_mixture_of_other_formulas": [{"formula": "MnCr2S4", "space_group": "Fd-3m", "share_of_atoms": 0.75, "formation_energy_eV_per_atom": -1.108, "structure_is_from": "the Materials Project"}, {"formula": "Cr3S4", "space_group": "C2/m", "share_of_atoms": 0.25, "formation_energy_eV_per_atom": -1.019, "structure_is_from": "the Materials Project"}], "energy_above_that_mixture_meV_per_atom": 13}, "notes_on_the_results": {"notes": ["Through its 4 S, each Mn shares corners with 12 Cr. Through its 4 to 6 S, each Cr shares edges with 0 to 6 Cr, and corners with 0 to 6 Mn and 0 to 12 Cr (Cr–S–Cr 121 to 123°).", "The formation energy is relative to antiferromagnetic δ-Mn (lower in r²SCAN than its usual form), antiferromagnetic bcc Cr and orthorhombic S₈.", "The relaxed crystal is itself among the listed phases, one built by analogy with a form of CuMn₃Cr₈S₁₆.", "The magnetic order is undecided, since the lowest states are too close to rank with confidence.", "The Cr ions lie on a symmetry axis and, by a rough count from the net moment, may have their d level partly filled, and no run started from a Jahn–Teller distortion that alternates from ion to ion. So r²SCAN could have missed a gap that needs such a distortion, or an order of the orbitals or charges.", "Any gap is under 0.05 eV. Its Fermi level lies about 0.3 eV below a gap of about 0.6 eV, with 1 hole between them for every 28 atoms."]}, "run_times": {"relaxation_and_ground_state": ["The learned potential PET-OMat, first guess at the structure, which DFT may not use (28 atoms): 9 s on 4 vCPUs (AMD EPYC).", "r²SCAN single point (28 atoms, 25 k-points, spin-polarised): 41 s on 4 vCPUs (AMD EPYC).", "r²SCAN single point, 66 runs (spin-polarised): from 17 s to 1.8 min (both of those: 28 atoms, 108 k-points, light settings) on 16 vCPUs (AMD EPYC), summing to 41 min.", "r²SCAN relaxation, 5 runs (spin-polarised): from 30 s (28 atoms, 32 k-points, 6 steps) to 52 s (56 atoms, 49 k-points, 5 steps) on 16 vCPUs (AMD EPYC), summing to 3.8 min.", "r²SCAN single point with band energies, 2 runs (28 atoms, 196 k-points, spin-polarised): 90 s (bands at 69 k-points) and 1.8 min (bands at 14 k-points) on 16 vCPUs (AMD EPYC).", "Together these used 13 vCPU-hours."]}}